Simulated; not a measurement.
{"material": "Rh(111) on Ni₂B(112) (CuAl₂ structure)", "family": "metal films on borides", "design": {"metal": "Rh(111)", "substrate": "Ni2B(112)"}, "interface": "Rh(111) on Ni₂B(112) (CuAl₂ structure)", "metal_structure": "fcc", "model": "A clean film on a clean face, at 0 K. It is strained to a common cell with at least six of its atoms to a layer, and never to a smaller one or a multiple of that, even where the two lattices match, so it usually meets the face at many different sites. The work of adhesion is the work to part them, or twice the metal's surface energy if that is less. The contact angle follows from it by the Young–Dupré equation.", "method": "r²SCAN+rVV10 with PAW at 450 eV, in the DFT code. The learned potential PET-MAD searched for the face's reconstruction and the film's placing, and DFT relaxed the lowest that it found, with the ceramic's lower half held and the film's outer layers rigid. There is no dipole correction. Each material's crystal and surface energy, and an insulator's band edges, were calculated once beforehand, and aren't among this design's timed runs.", "check_against_measurements": {"summary": "The work of adhesion was compared with published wetting, mostly read at second hand (Samsonov 1973, Passerone 2006 and 2007, and others). Nearly all is of liquid drops, whose works were divided by 0.78, the median ratio of the liquids' measured tensions to the calculated surface energies. On 18 pairs, changes were 1.21 J/m² off, against 1.36 for predicting none. All 18 were calculated to wet fully, though 13 were measured at over 90°, perhaps on oxidised faces. Each value is then twice the metal's surface energy, whatever the substrate. With one disputed pair, Cu on TiB₂, the method is no better than predicting no change. The height is unchecked. Those pairs are all on TiB₂, ZrB₂ and HfB₂, so the other borides are unchecked, as are films of Sb, Bi and compounds.", "properties": {"work of adhesion": {"bar": "missed, with an error in a change of 1.21 J/m² where at most 0.45 was allowed, and 55% of signs right where 80% were needed", "least_change_taken_as_resolved": "1.3 J/m²"}}}, "work_of_adhesion_J_per_m2": 4.57, "work_to_part_J_per_m2": 4.57, "work_to_part_before_sides_relax_J_per_m2": 5.22, "work_to_part_by_PET_MAD_J_per_m2": 3.83, "given_back_as_sides_relax_J_per_m2": {"film": 0.31, "ceramic": 0.35}, "contact_angle_degrees": 45, "metal_surface_energy_J_per_m2": 2.67, "ceramic_surface_energy_mean_of_both_faces_J_per_m2": 2.88, "first_layer_above_highest_ceramic_atom_angstrom": 1.74, "first_layer_to_nearest_ceramic_atom": {"Rh–Ni": {"least_angstrom": 2.32, "mean_angstrom": 2.49, "film_atoms": 9, "film_atoms_near_the_least": 9, "near_means_within_angstrom": 0.35}, "Rh–B": {"least_angstrom": 2.11, "mean_angstrom": 2.45, "film_atoms": 9, "film_atoms_near_the_least": 5, "near_means_within_angstrom": 0.35}}, "in_the_top_angstrom_of_a_cell_of_the_bare_face": "3 Ni and 2 B", "area_angstrom2": 56.5, "film_principal_strains": [0.0112, -0.0004], "angle_as_laid_between_film_shortest_in_plane_bond_and_face_shortest_repeat_degrees": 0.0, "k_mesh": [4, 4, 1], "crystals": ["Ni₂B is indexed in I4/mcm, with a = 4.919 Å, c = 4.199 Å, as DFT relaxed it. It started from the Crystallography Open Database's entry 1511265, which PET-MAD relaxed first."], "structure_relaxed_by_PET_MAD": {"cell_angstrom": [[-6.957, 4.063, 0.0], [-6.957, -4.063, 0.0], [0.0, 0.0, 27.4]], "elements": ["Ni", "Ni", "Ni", "Ni", "B", "B", "Ni", "Ni", "B", "B", "Ni", "Ni", "Ni", "Ni", "Ni", "Ni", "Ni", "Ni", "B", "B", "B", "B", "Ni", "Ni", "Ni", "Ni", "Ni", "Ni", "Ni", "Ni", "B", "B", "B", "B", "Ni", "Ni", "Ni", "Ni", "Ni", "Ni", "Ni", "Ni", "B", "B", "B", "B", "Ni", "Ni", "Ni", "Ni", "Ni", "Ni", "B", "B", "Ni", "Ni", "B", "B", "Ni", "Ni", "Rh", "Rh", "Rh", "Rh", "Rh", "Rh", "Rh", "Rh", "Rh", "Rh", "Rh", "Rh", "Rh", "Rh", "Rh", "Rh", "Rh", "Rh", "Rh", "Rh", "Rh", "Rh", "Rh", "Rh", "Rh", "Rh", "Rh", "Rh", "Rh", "Rh", "Rh", "Rh", "Rh", "Rh", "Rh", "Rh"], "positions_angstrom": [[-1.74, 0.686, 5.5], [-8.696, 0.686, 5.5], [-10.957, -0.437, 6.013], [-4.0, -0.437, 6.013], [-3.392, 1.641, 6.047], [-10.349, 1.641, 6.047], [-6.436, 3.626, 6.013], [-6.436, -0.437, 6.013], [-7.044, -2.422, 6.047], [-7.044, 1.641, 6.047], [-8.696, -1.335, 6.594], [-8.696, 2.728, 6.594], [-5.218, 1.639, 6.922], [-5.218, -2.424, 6.922], [-7.523, -3.39, 7.808], [-7.523, 0.673, 7.808], [-2.913, 0.673, 7.808], [-9.87, 0.673, 7.808], [-6.936, -1.365, 7.744], [-6.936, 2.698, 7.744], [-10.457, -1.364, 7.745], [-3.5, -1.364, 7.745], [-12.174, -0.339, 8.351], [-5.218, -0.339, 8.351], [-8.696, -1.292, 8.962], [-8.696, 2.77, 8.962], [-4.044, 1.766, 9.569], [-4.044, -2.297, 9.569], [-6.39, 1.766, 9.569], [-6.39, -2.297, 9.569], [-10.435, -0.265, 9.569], [-3.478, -0.265, 9.569], [-6.956, -0.265, 9.569], [-6.956, 3.798, 9.569], [-1.732, 0.763, 10.174], [-8.708, 0.762, 10.172], [-12.172, -0.167, 10.8], [-5.215, -0.18, 10.786], [-7.515, -1.209, 11.34], [-7.476, 2.872, 11.384], [-9.917, -1.191, 11.384], [-2.92, -1.207, 11.343], [-6.938, -3.221, 11.434], [-6.929, 0.842, 11.354], [-3.512, 0.847, 11.372], [-10.456, 0.849, 11.445], [-5.219, 1.909, 12.167], [-5.222, -2.166, 12.153], [-1.797, 0.899, 12.525], [-8.634, 0.908, 12.52], [-10.947, -0.055, 13.263], [-4.031, -0.084, 13.139], [-3.466, 1.928, 13.452], [-10.421, 1.934, 13.177], [-13.408, -0.054, 13.26], [-6.41, -0.074, 13.133], [-6.969, -2.121, 13.191], [-6.977, 1.922, 13.49], [-8.643, -1.101, 13.523], [-8.755, 2.956, 13.542], [-7.574, 0.271, 15.357], [-5.215, 1.629, 14.798], [-9.943, -1.143, 15.476], [-5.23, -1.128, 15.28], [-2.88, 0.27, 15.358], [-7.501, -2.52, 15.216], [-9.919, 1.548, 15.225], [-7.442, 2.934, 15.48], [-12.181, 0.283, 15.445], [-9.099, 0.248, 17.563], [-6.775, 1.573, 17.562], [-11.454, -1.121, 17.57], [-6.787, -1.111, 17.51], [-4.48, 0.254, 17.49], [-9.11, -2.473, 17.56], [-11.407, 1.624, 17.544], [-9.111, 2.943, 17.541], [-13.746, 0.266, 17.588], [-10.664, 0.243, 19.712], [-8.345, 1.597, 19.712], [-6.026, 2.951, 19.712], [-8.345, -1.112, 19.712], [-6.026, 0.243, 19.712], [-3.707, 1.597, 19.712], [-6.026, -2.466, 19.712], [-3.707, -1.112, 19.712], [-1.388, 0.243, 19.712], [-7.572, 0.243, 21.9], [-5.253, 1.597, 21.9], [-9.891, -1.112, 21.9], [-5.253, -1.112, 21.9], [-2.934, 0.243, 21.9], [-7.572, -2.466, 21.9], [-9.891, 1.597, 21.9], [-7.572, 2.951, 21.9], [-12.209, 0.243, 21.9]]}, "structure_relaxed_by_DFT": {"cell_angstrom": [[-6.957, 4.063, 0.0], [-6.957, -4.063, 0.0], [0.0, 0.0, 27.4]], "elements": ["Ni", "Ni", "Ni", "Ni", "B", "B", "Ni", "Ni", "B", "B", "Ni", "Ni", "Ni", "Ni", "Ni", "Ni", "Ni", "Ni", "B", "B", "B", "B", "Ni", "Ni", "Ni", "Ni", "Ni", "Ni", "Ni", "Ni", "B", "B", "B", "B", "Ni", "Ni", "Ni", "Ni", "Ni", "Ni", "Ni", "Ni", "B", "B", "B", "B", "Ni", "Ni", "Ni", "Ni", "Ni", "Ni", "B", "B", "Ni", "Ni", "B", "B", "Ni", "Ni", "Rh", "Rh", "Rh", "Rh", "Rh", "Rh", "Rh", "Rh", "Rh", "Rh", "Rh", "Rh", "Rh", "Rh", "Rh", "Rh", "Rh", "Rh", "Rh", "Rh", "Rh", "Rh", "Rh", "Rh", "Rh", "Rh", "Rh", "Rh", "Rh", "Rh", "Rh", "Rh", "Rh", "Rh", "Rh", "Rh"], "positions_angstrom": [[-1.74, 0.686, 5.5], [-8.696, 0.686, 5.5], [-10.957, -0.437, 6.013], [-4.0, -0.437, 6.013], [-3.392, 1.641, 6.047], [-10.349, 1.641, 6.047], [-6.436, 3.626, 6.013], [-6.436, -0.437, 6.013], [-7.044, -2.422, 6.047], [-7.044, 1.641, 6.047], [-8.696, -1.335, 6.594], [-8.696, 2.728, 6.594], [-5.218, 1.639, 6.922], [-5.218, -2.424, 6.922], [-7.523, -3.39, 7.808], [-7.523, 0.673, 7.808], [-2.913, 0.673, 7.808], [-9.87, 0.673, 7.808], [-6.936, -1.365, 7.744], [-6.936, 2.698, 7.744], [-10.457, -1.364, 7.745], [-3.5, -1.364, 7.745], [-12.174, -0.339, 8.351], [-5.218, -0.339, 8.351], [-8.696, -1.292, 8.962], [-8.696, 2.77, 8.962], [-4.044, 1.766, 9.569], [-4.044, -2.297, 9.569], [-6.39, 1.766, 9.569], [-6.39, -2.297, 9.569], [-10.435, -0.265, 9.569], [-3.478, -0.265, 9.569], [-6.956, -0.265, 9.569], [-6.956, 3.798, 9.569], [-1.733, 0.763, 10.168], [-8.702, 0.762, 10.17], [-12.172, -0.19, 10.787], [-5.217, -0.178, 10.773], [-7.515, -1.219, 11.32], [-7.488, 2.858, 11.361], [-9.905, -1.205, 11.363], [-2.914, -1.222, 11.319], [-6.943, -3.235, 11.379], [-6.936, 0.839, 11.337], [-3.496, 0.835, 11.332], [-10.447, 0.828, 11.384], [-5.215, 1.922, 12.183], [-5.219, -2.178, 12.111], [-1.78, 0.899, 12.508], [-8.652, 0.9, 12.512], [-10.942, -0.058, 13.211], [-4.032, -0.079, 13.084], [-3.467, 1.912, 13.466], [-10.453, 1.952, 13.166], [-13.409, -0.063, 13.2], [-6.406, -0.07, 13.094], [-6.933, -2.104, 13.18], [-6.962, 1.92, 13.442], [-8.629, -1.11, 13.466], [-8.761, 2.952, 13.476], [-7.581, 0.253, 15.277], [-5.224, 1.571, 14.828], [-9.958, -1.144, 15.38], [-5.241, -1.149, 15.162], [-2.904, 0.262, 15.273], [-7.524, -2.558, 15.155], [-9.907, 1.53, 15.165], [-7.444, 2.92, 15.388], [-12.189, 0.268, 15.358], [-9.105, 0.238, 17.48], [-6.776, 1.565, 17.47], [-11.46, -1.128, 17.472], [-6.794, -1.124, 17.415], [-4.48, 0.236, 17.396], [-9.108, -2.474, 17.468], [-11.407, 1.609, 17.45], [-9.114, 2.934, 17.448], [-13.747, 0.253, 17.488], [-10.664, 0.236, 19.605], [-8.346, 1.59, 19.605], [-6.027, 2.944, 19.605], [-8.346, -1.118, 19.605], [-6.027, 0.236, 19.605], [-3.708, 1.59, 19.605], [-6.027, -2.473, 19.605], [-3.708, -1.118, 19.605], [-1.389, 0.236, 19.605], [-7.573, 0.236, 21.792], [-5.254, 1.59, 21.792], [-9.892, -1.118, 21.792], [-5.254, -1.118, 21.792], [-2.935, 0.236, 21.792], [-7.573, -2.473, 21.792], [-9.892, 1.59, 21.792], [-7.573, 2.944, 21.792], [-12.21, 0.236, 21.792]]}, "run_times": ["search of a film's placings with PET-MAD (96 atoms): 70 s on 16 vCPUs (AMD EPYC).", "r²SCAN+rVV10 relaxation of a slab, 5 runs (36 to 96 atoms): 67 to 389 s each on 16 vCPUs (AMD EPYC, Intel Xeon)."]}